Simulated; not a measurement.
{"formula": "Li2MnCl4", "space_group": "Imma", "property": "relaxed structure and formation energy", "method": {"name": "r²SCAN+U (U = 1.7 eV on Mn)", "program": "dft", "known_error": "On oxides and halides with a U in our tests, it missed measured formation enthalpies by 0.03 eV per atom and volumes by 1% on average. Its competing phases and elements may have used any of our builds. Put on one zero, their energies agreed within 0.13 meV per atom in nine of ten, but about one magnetic run in fifty ended in another state."}, "notes": ["A learned potential took the relaxation's first steps, and DFT finished it. No distortion of lower symmetry was looked for, except any that an order of spins or orbitals brings, so the crystal may be unstable against one.", "The hull is built from a list of measured and predicted phases of these elements, in the same method. Most of those were relaxed by a learned potential and then loosely by DFT, which in a few left the potential's cell as it was.", "The energies of the metals with a U, and of O₂, F₂ and Cl₂, each have a shift that is fitted to measured formation enthalpies.", "A label such as Li1 counts that element's sites, in the structure's order.", "The formation energy is relative to bcc Li, Mn's fitted energy and Cl₂'s fitted energy.", "The relaxed crystal is itself among the listed phases, one from the Materials Project.", "Its gap is called direct or indirect in the zone of the magnetic cell, which is twice as large as the crystal's primitive cell and folds its bands.", "In our tests on five chlorides and bromides, the gap in r²SCAN with a U was up to 1.5 eV too narrow.", "r²SCAN+U can choose the wrong magnetic order, or give one to a crystal that really has none."], "structure": {"cell": {"a": 7.358, "b": 7.492, "c": 10.462}, "sites": [["Li", "4c", 0.25, 0.25, 0.25], ["Li", "4e", 0, 0.25, 0.6398], ["Mn", "4a", 0, 0, 0], ["Cl", "8h", 0, 0.0152, 0.2391], ["Cl", "8i", 0.2399, 0.25, 0.002]], "relaxed_in": "r²SCAN+U (U = 1.7 eV on Mn)", "before_relaxation": {"source": "a calculated one from the Materials Project", "space_group": "Imma", "cell": {"a": 7.356, "b": 7.452, "c": 10.368}, "sites": [["Li", "4c", 0.25, 0.25, 0.25], ["Li", "4e", 0, 0.25, 0.636], ["Mn", "4a", 0, 0, 0], ["Cl", "8h", 0, 0.0144, 0.2402], ["Cl", "8i", 0.2386, 0.25, 0.0025]]}}, "values": {"formation_energy_eV_per_atom": -1.884, "energy_above_hull_meV_per_atom": 0, "band_gap_eV": 4.31, "gap_is_direct": false, "least_direct_gap_eV": 4.38, "density_g_per_cm3": 2.43, "volume_Å3_per_atom": 20.6, "magnetic_order": "antiferromagnetic", "kind_of_order_is_decided_in_this_method": true, "net_moment_μB_per_formula_unit": 0.0, "dimensions_of_bonding": 3, "is_polar": false, "nearest_neighbours_Å": {"Li–Cl": 2.36, "Mn–Cl": 2.5}, "neighbours": {"Li1": "6 Cl (4 at 2.55 and 2 at 2.60 Å) [LiCl₆ octahedron, angles 86 to 94°]", "Li2": "4 Cl (2 at 2.36 and 2 at 2.42 Å) [LiCl₄ tetrahedron, angles 104 to 115°]", "Mn": "6 Cl (2 at 2.50 and 4 at 2.57 Å) [MnCl₆ octahedron, angles 87 to 93°]", "Cl1": "3 Li (1 at 2.36 and 2 at 2.55 Å) and 1 Mn at 2.50 Å", "Cl2": "2 Li at 2.42 and 2.60 Å and 2 Mn at 2.57 Å"}, "shortest_distances_of_other_pairs_Å": {"Li–Li": 3.68, "Li–Mn": 3.71, "Mn–Mn": 3.75}, "lowest_mixture_of_other_formulas": [{"formula": "Li4Mn3Cl10", "space_group": "Cm", "share_of_atoms": 0.809, "formation_energy_eV_per_atom": -1.837, "structure_is_from": "the Materials Project"}, {"formula": "LiCl", "space_group": "Fm-3m", "share_of_atoms": 0.191, "formation_energy_eV_per_atom": -2.059, "structure_is_from": "the Materials Project"}], "energy_above_that_mixture_meV_per_atom": -4}, "notes_on_the_results": {"notes": ["The lowest orders that were compared lie within 1 meV per magnetic atom of each other, so in this method the crystal would order only below about 10 K, if at all, unless other pairs of spins couple more strongly.", "Through its 6 Cl, Li1 shares edges with 2 Li and 4 Mn, and corners with 6 Li (Li–Cl–Li 124 to 126°). Through its 4 Cl, Li2 shares corners with 6 Li (Li–Cl–Li 124 to 126°) and 6 Mn. Through its 6 Cl, Mn shares edges with 4 Li and 2 Mn, and corners with 6 Li.", "Another structure of this formula, one built by analogy in space group Cmmm, lies 6 meV per atom above the crystal.", "Occupations of the d shells' natural orbitals, out of 1 for each spin, with U = 1.7 eV on Mn: Mn, majority 1.00 × 4, 0.99 and minority 0.10, 0.09, 0.02 × 3."]}, "run_times": {"relaxation_and_ground_state": ["The learned potential PET-OMat, first guess at the structure, which DFT may not use (14 atoms): 9 s on 4 vCPUs (AMD EPYC).", "r²SCAN+U single point, 6 runs (spin-polarised): from 10 s (14 atoms, 3×3×3 k-mesh, light settings) to 40 s (28 atoms, 16 k-points, light settings) on 4 vCPUs (Intel Xeon), summing to 2.1 min.", "r²SCAN+U single point, 8 runs (spin-polarised): from 6 s (28 atoms, 16 k-points, light settings) to 17 s (28 atoms, 64 k-points) on 16 vCPUs, summing to 78 s.", "r²SCAN+U relaxation (14 atoms, 3×3×3 k-mesh, spin-polarised, 5 steps): 7 s on 16 vCPUs (AMD EPYC).", "r²SCAN+U single point with band energies, 3 runs (28 atoms, 64 k-points, spin-polarised): from 15 s (bands at 29 k-points) to 31 s (bands at 42 k-points) on 16 vCPUs (AMD EPYC), summing to 62 s.", "Together these used 48 vCPU-minutes."]}}